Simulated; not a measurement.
{"formula": "Ba2In2Bi2As", "space_group": "C2/m", "property": "optical response and colour of a metal", "method": {"name": "r²SCAN+rVV10", "program": "dft", "known_error": "In our tests on 21 metals, its reflectance near 633 nm missed the measured one by 4 percentage points in the median, but by 19 to 28 in copper, TiN and AuAl₂, and in an earlier test by 38 in VN."}, "notes": ["The spectrum is that of independent particles, without local fields or spin–orbit coupling. The free electrons' damping isn't calculated, but taken as 0.1 eV. The transitions between bands are smeared by 0.1 eV, and their lifetimes, which would smooth peaks and dips, are left out.", "A reflectance is a flat surface's at normal incidence, and the colour is that of its mirror reflection in daylight. They and ε are means over polarisations. The film is free-standing and has that mean ε, and the sunlight is AM1.5G. The sphere is far smaller than the wavelength, and a value for a range is a mean over photon energy.", "The lowest plasmon is taken as the first energy at which ε₁ rises through zero with an ε₂ under 2, or under 5 if that zero is sharp. The strongest peak of energy loss can lie far higher. Over 8 eV ε₁ often grazes zero, so the plasmon can be many eV wide, and another zero could have counted. Its energy hasn't been tested against measurement."], "values": {"unscreened_plasma_energy_of_free_electrons_eV": 4.45, "least_unscreened_plasma_energy_over_polarisations_eV": 1.04, "polarisation_of_plasmon_and_onset": "in the direction in which the crystal conducts best", "lowest_plasmon_eV": 10.39, "interband_onset_eV": null, "reflectance_percent": {"450 nm": 48, "550 nm": 45, "633 nm": 51, "650 nm": 53}, "permittivity_at_633_nm": {"ε1": 2.1, "ε2": 10}, "interband_ε2": {"0.5 eV": 36, "0.75 eV": 18, "1 eV": 12, "1.25 eV": 11, "1.5 eV": 12, "2 eV": 9.8, "3 eV": 12, "5 eV": 6.2}, "colour_CIELAB": {"L*": 74, "a*": 4, "b*": -1, "C*": 4}, "sunlight_absorbed_by_an_opaque_piece_percent": 44, "daylight_through_a_10_nm_film_percent": 37, "width_of_hyperbolic_range_eV": 1.13, "absorption_of_a_small_sphere_in_water_um2_per_um3": {"400 to 700 nm": 21, "700 to 1350 nm": 5.4}, "mean_interband_ε2_from_800_to_2500_nm": 16}, "structure": {"cell": {"a": 13.201, "b": 4.37, "c": 8.644, "beta": 110.48}, "sites": [["Ba", "4i", 0.4947, 0, 0.7285], ["In", "4i", 0.2158, 0, 0.1022], ["Bi", "4i", 0.2106, 0, 0.6151], ["As", "2a", 0, 0, 0]], "relaxed_in": "r²SCAN+rVV10", "starting_structure": "a calculated one from the Alexandria database"}, "ground_state": {"method": "r²SCAN+rVV10", "program": "dft", "energy_above_hull_meV_per_atom": 75, "magnetic_order": "none"}, "notes_on_the_results": {"notes": ["The free electrons' plasma energy is 4.45 eV (5.6 along c, 5.2 along b and 1.0 perpendicular to the bc plane). The plasmon is given for light polarised in the direction in which the crystal conducts best. With the transitions between bands, the lowest plasmon lies at 10.39 eV, where that polarisation's ε₁ rises through zero and ε₂, with the free electrons' part, is 0.68.", "Up to 8 eV, the mean ε₂ of the transitions between bands has a local peak of 12 at 2.5 eV. For light polarised in the direction in which the crystal conducts best, the ε₂ of the transitions between bands is already over 1 at 0.3 eV, the lowest energy that is looked at, so no onset is given. A clear window, in which it stays under 1 just above the plasmon, is looked for only where the plasmon lies under 5 eV.", "At 633 nm, by axis, ε is −5.9 + 9.1i along b, −4.3 + 9.3i along c and 16 + 12i perpendicular to the bc plane. Depending on the polarisation, the reflectance runs from 42 to 58%, a contrast of 16 points.", "The absorption of a small sphere of it in water has no strong, clear peak between 0.5 and 5 eV, but rises to 78 μm² per μm³ by 5 eV. The sphere's plasmon needs ε₁ near −3.5 and a small ε₂.", "From 0.3 eV, the lowest energy that is looked at, to 1.43 eV the crystal is hyperbolic: ε₁ is negative for one polarisation and positive for another, and in both larger in size than ε₂. The loss matters least at 0.80 eV, where ε is −52 + 22i along b and 16 + 2.0i perpendicular to the bc plane. Its upper end is set by the negative ε₁, and just beyond it ε is −12 + 12i along c."]}, "run_times": {"this_property": ["r²SCAN+rVV10 single point with independent-particle optics (7 atoms, 288 k-points, 120 bands, k·p interpolation between the k-points): 41 s on 16 vCPUs (AMD EPYC)."]}}